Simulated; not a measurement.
{"formula": "CaSnSiO5", "space_group": "C2/c", "property": "the electronic and static permittivities, Born charges and optical vibrations at Γ", "method": {"name": "the dielectric response, starting from the crystal as relaxed in r²SCANh", "program": "our DFT code", "run_in": "r²SCANh", "by_quantity": ["birefringence: r²SCANh, of the electrons alone, at long wavelengths; in size", "refractive index: r²SCANh, of the electrons alone, at long wavelengths"], "in_general": "Perturbation theory gives the electronic permittivity and, except in most magnets, the Born charges. Where it can't take the ground state's functional, another stands in. Harmonic vibrations give the ions' part. Against measurements, r²SCAN's electronic permittivity was typically 5% off (HSE06's 2%), at worst 31% high or 66% low, and the top frequency 3%. Across 120 crystals, r²SCAN's static permittivity was typically 4% off below 20, and 21% above. Our DFT code gives the electrons' response and force constants. A repeat uses VASP. Our own scripts take slopes where runs give only forces or Berry phases, impose symmetry and sum rules, find the modes, and apply Gonze and Lee's formulas.", "caveats": ["Our DFT code calculated the response to a field and the vibrations at Γ by perturbation theory in r²SCANh, for the relaxed crystal. The force constants come from a coarser k-mesh than usual, and are corrected by the change that r²SCAN shows between the two. The field's k-mesh was a little too coarse. So the response is corrected by two thirds of the change that r²SCAN shows from that mesh to a converged one, since HSE06's electronic permittivity changed by about that share in our tests.", "Those differ slightly, which adds to the error of any difference between the runs, and can by itself fail a check."]}, "structure": {"cell": {"a": 6.681, "b": 8.879, "c": 7.159, "beta": 113.5}, "sites": [["Ca", "4e", 0, 0.3366, 0.25], ["Sn", "4a", 0, 0, 0], ["Si", "4e", 0, 0.6812, 0.25], ["O", "4e", 0, 0.0869, 0.25], ["O", "8f", 0.1086, 0.213, 0.6277], ["O", "8f", 0.1755, 0.4334, 0.9118]], "relaxed_in": "r²SCANh", "starting_structure": "a measured one from the Crystallography Open Database"}, "values": {"electronic_permittivity": 3.1, "static_permittivity": 17.1, "refractive_index": 1.761, "birefringence": 0.046, "lowest_optical_vibration_at_Γ_in_cm⁻¹": 23, "highest_vibration_at_Γ_without_the_longitudinal_shift_in_cm⁻¹": 974, "highest_vibration_at_Γ_with_the_longitudinal_shift_in_cm⁻¹": 1021}, "notes_on_the_results": {"notes": ["Our DFT code calculated the response to a field and the vibrations at Γ by perturbation theory in r²SCANh, for the relaxed crystal. The force constants come from a coarser k-mesh than usual, and are corrected by the change that r²SCAN shows between the two. The field's k-mesh was a little too coarse. So the response is corrected by two thirds of the change that r²SCAN shows from that mesh to a converged one, since HSE06's electronic permittivity changed by about that share in our tests. Uncorrected, its mean is 3.09.", "Electronic permittivity ε∞, with the ions held: 3.19 along b, and from 3.03 to 3.09 in the plane of a and c, with a mean of 3.10. Well below the gap and above the vibrations, the mean gives a refractive index of 1.761, and the birefringence is 0.046.", "Born charges in e, as means over directions: Ca +2.45 (principal values +2.14, +2.44 and +2.77), Sn +4.13, Si +3.24 (principal values +2.98, +3.17 and +3.55), O1 −1.95 (principal values −2.56, −1.97 and −1.33), O2 −1.95 (principal values −2.68, −1.68 and −1.50), O3 −1.98 (principal values −2.85, −1.67 and −1.42).", "Static permittivity, with the ions free and the cell held: 8.29 along b, and from 9.86 to 33.3 in the plane of a and c, with a mean of 17.1. Of the 14.0 that the ions add to the mean, 8.50 comes from the vibration at 51 cm⁻¹ (kinetic energy 80% Ca and 14% Sn). The polar vibrations' mean frequency, weighted by what each adds and taken over inverse squares, is 65 cm⁻¹.", "Optical vibrations at Γ, without the longitudinal shift, run from 23 to 974 cm⁻¹, and number 45. The lowest one's kinetic energy is 80% Ca and 18% O, and the highest one's 68% O and 31% Si. With the field that a long polar wave brings, the highest frequency in any direction is 1021 cm⁻¹, and that vibration's kinetic energy is 57% O and 41% Si."]}, "run_times": {"this_calculation": ["Our DFT code, r²SCANh DFPT Γ-point phonons with their ground state (16 atoms, 3×3×3 k-mesh): 24 min on 16 vCPUs (Intel Xeon).", "Our DFT code, r²SCAN DFPT Γ-point phonons with their ground state, 2 runs (16 atoms): 10 s (3×3×3 k-mesh) and 16 s (48 k-points) on 16 vCPUs (AMD EPYC).", "Our DFT code, r²SCANh single point (16 atoms, 16 k-points): 13 s on 16 vCPUs (Intel Xeon).", "Our DFT code, r²SCANh DFPT permittivity and Born charges with their ground state (16 atoms, 16 k-points): 2.2 min on 16 vCPUs (AMD EPYC).", "Our DFT code, r²SCAN DFPT permittivity and Born charges with their ground state (16 atoms, 16 k-points): 80 s on 4 vCPUs (Intel Xeon Platinum 8488C).", "Our DFT code, r²SCAN DFPT permittivity and Born charges with their ground state (16 atoms, 48 k-points, further k-points of its own for the field's response): 25 s on 4 vCPUs (Intel Xeon 6975P-C).", "Together these used 7.4 vCPU-hours."]}}